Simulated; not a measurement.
{"formula": "Y3CuGeS7", "space_group": "P6_3", "property": "lattice thermal conductivity", "of": {"temperature_K": 600}, "method": {"name": "the phonons' Boltzmann equation with three-phonon, four-phonon and isotope scattering, and wave-like tunnelling between branches, on forces from r²SCAN", "program": "The DFT code, phono3py 4.13 and FourPhonon 1.3, with our own scripts for the force constants", "known_error": "In our test of r²SCAN near 300 K on 7 crystals with such strongly damped phonons, it was typically a factor of 1.4 from the measured value, and mostly too low."}, "notes": ["The crystal is taken as perfectly ordered, and any mixing of its elements on one kind of site, as in a solid solution, would usually lower the conductivity, and greatly if their masses differ widely.", "The conductivity is a mean over directions, for the perfect lattice as it is at 0 K, whether or not that survives to this temperature.", "The force constants were fitted to the forces in 58 randomly displaced supercells, with Born charges found by perturbation theory with r²SCAN.", "The strongest bonds set the cubic forces' share, which says little of a loosely held atom.", "The carriers' medians are weighted by the heat that each mode carries, and that of the free path needn't be the product of the other two. These medians follow whichever modes still carry the heat, so more scattering can raise them.", "Branches are counted from the lowest at each wavevector.", "The phonons' mesh has 275 wavevectors, and a listed mode's share of the heat is that of all its equivalent wavevectors together. The modes nearest Γ also stand for the longer waves that the mesh misses, so their shares, and those of the lowest frequencies, depend on the mesh.", "Tunnelling between branches is in the conductivity, and is left out of the shares of the heat and of the medians.", "The grains' walls are taken to scatter every phonon. The values by axis within one grain have the bulk crystal's tunnelling.", "An element's sites are numbered in the order in which the structure lists them.", "Wavevectors q are in the reciprocal axes of the conventional cell.", "The remaining notes are on the crystal's structure and ground state.", "r²SCAN puts Cu's and Ag's filled d levels too high, so such a compound's gap is typically 0.6 to 1.1 eV too narrow, and can close."], "caution": "Some of these results are doubtful; see the notes after them.", "values": {"conductivity_W_per_m_K": 1.1, "conductivity_by_axis_W_per_m_K": {"a": 1.1, "b": 1.1, "c": 1.2}, "isotopically_pure_conductivity_W_per_m_K": 1.1, "conductivity_in_100_nm_grains_W_per_m_K": 0.95, "conductivity_by_axis_within_one_100_nm_grain_W_per_m_K": {"a": 0.9, "b": 0.9, "c": 1.1}, "frequency_below_which_heat_is_carried_in_100_nm_grains_cm-1": {"50%": 45, "90%": 103}, "percent_of_heat_by_the_lowest_three_branches_in_100_nm_grains": 73, "lattice_thermal_diffusivity_mm2_per_s": 0.57, "isochoric_heat_capacity_MJ_per_m3_K": 1.97, "heat_carriers": {"median_free_path_nm": 21, "median_speed_km_per_s": 2.8, "median_lifetime_ps": 5.7, "percent_of_heat_capacity_that_carries_half_the_heat": 0.34}, "frequency_below_which_heat_is_carried_cm-1": {"50%": 42, "90%": 93}, "percent_of_heat_by_frequency_cm-1": {"0 to 40": 38, "40 to 60": 37, "60 to 80": 10, "80 to 100": 6, "100 to 120": 2, "120 to 140": 1, "over 140": 5}, "percent_of_heat_by_branch": {"1": 25, "2": 26, "3": 28, "4": 3, "5": 3, "6": 2, "7 to 72": 13}, "modes_that_carry_the_most_heat": [{"branch": 3, "at": "q = (1/5, 0, 1/11)", "equivalent_wavevectors": 12, "frequency_cm-1": 50, "speed_km_per_s": 4.8, "lifetime_ps": 5.7, "percent_of_heat": 9.4}, {"branch": 3, "at": "q = (1/5, 0, 0)", "equivalent_wavevectors": 6, "frequency_cm-1": 42, "speed_km_per_s": 5.0, "lifetime_ps": 8.3, "percent_of_heat": 9.3}, {"branch": 2, "at": "q = (1/5, 0, 1/11)", "equivalent_wavevectors": 12, "frequency_cm-1": 29, "speed_km_per_s": 2.9, "lifetime_ps": 9.1, "percent_of_heat": 5.6}, {"branch": 2, "at": "q = (1/5, 0, 0)", "equivalent_wavevectors": 6, "frequency_cm-1": 25, "speed_km_per_s": 3.0, "lifetime_ps": 14, "percent_of_heat": 5.5}, {"branch": 1, "at": "q = (1/5, 0, 1/11)", "equivalent_wavevectors": 12, "frequency_cm-1": 22, "speed_km_per_s": 2.5, "lifetime_ps": 12, "percent_of_heat": 5.0}, {"branch": 3, "at": "q = (0, 0, 1/11)", "equivalent_wavevectors": 2, "frequency_cm-1": 23, "speed_km_per_s": 4.3, "lifetime_ps": 28, "percent_of_heat": 4.9}, {"branch": 1, "at": "q = (1/5, 0, 0)", "equivalent_wavevectors": 6, "frequency_cm-1": 24, "speed_km_per_s": 3.0, "lifetime_ps": 12, "percent_of_heat": 4.7}, {"branch": 2, "at": "q = (1/5, 0, 2/11)", "equivalent_wavevectors": 12, "frequency_cm-1": 39, "speed_km_per_s": 2.8, "lifetime_ps": 6.3, "percent_of_heat": 2.6}], "heat_capacity_weighted_anharmonic_linewidth_percent_of_frequency": 4.4, "that_linewidth_without_four_phonon_scattering_percent": 2.9, "cubic_forces_at_classical_thermal_displacements_percent_of_harmonic": 25, "four_phonon_percent_of_heat_carrying_phonons_scattering": 13, "tunnelling_percent_of_conductivity": 25}, "structure": {"cell": {"a": 9.844, "c": 5.855}, "sites": [["Y", "6c", 0.1359, 0.3582, 0], ["Cu", "2a", 0, 0, 0.0673], ["Ge", "2b", "1/3", "2/3", 0.4185], ["S", "2b", "1/3", "2/3", 0.7929], ["S", "6c", 0.0987, 0.577, 0.2593], ["S", "6c", 0.1013, 0.2581, 0.5462]], "relaxed_in": "r²SCAN", "starting_structure": "a calculated one from the Materials Project"}, "ground_state": {"method": "r²SCAN", "program": "dft", "energy_above_hull_meV_per_atom": 0, "magnetic_order": "none"}, "notes_on_the_results": {"notes": ["The conductivity would be 13% higher without four-phonon scattering, and unchanged in the relaxation-time approximation.", "Our own correction for the longest sound waves, which phono3py's mesh samples poorly, gives 14% of the conductivity.", "Tunnelling isn't calculated again for the mean values without four-phonon scattering, with one isotope of each element and in grains, but is held at 0.29 W/(m K).", "By the fitted force constants, the lowest optical mode at Γ is 57 cm⁻¹, moving the atoms mostly perpendicular to c, with 67% of its kinetic energy on Y, 21% on S (14% on S3) and 10% on Cu; and the lowest mode of the waves that double the cell, at M, is 51 cm⁻¹, with 38% of its kinetic energy on Y, 29% on Cu and 28% on S (20% on S3).", "At 600 K its phonons are strongly damped. Heat then also shifts their frequencies, which is left out, and can change the value by a third or more.", "A separate calculation of its harmonic spectrum, by frozen waves, found no imaginary mode at its own wavevectors."]}, "run_times": {"this_property": ["Drawing of randomly displaced supercells: 2 s on 4 vCPUs (AMD EPYC).", "r²SCAN single point, 62 runs: from 13 s (72 atoms, 3 k-points) to 72 s (120 atoms, 9 k-points) on 16 vCPUs (AMD EPYC), summing to 29 min.", "r²SCAN DFPT permittivity and Born charges with their ground state (24 atoms, 45 k-points, further k-points of its own for the field's response): 34 s on 16 vCPUs (AMD EPYC).", "phono3py and FourPhonon, phonon Boltzmann transport with three-phonon scattering and randomly sampled four-phonon processes, after a fit of force constants to given forces (24 atoms, 275 three-phonon q-points): 3.8 min on 16 vCPUs (AMD EPYC).", "Together these used 9.0 vCPU-hours."]}}